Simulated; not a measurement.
{"formula": "ZrV2Ru3", "space_group": "P4/mmm", "property": "plasma frequency and Fermi velocity", "method": {"name": "r²SCAN", "program": "The DFT code and BoltzTraP2 26.3.1", "known_error": "In our tests on 28 metals, its plasma frequencies missed the measured ones by 13% in the median and were mostly too high, most of all in the magnets Fe and FeSn, at 1.7 and 2.6 times the measured."}, "notes": ["BoltzTraP2 interpolated the bands from 1360 irreducible k-points. The sums over the Fermi surface are at 300 K, without spin–orbit coupling. The plasma frequency is Drude's, unscreened. All electrons are taken to have one mean free path λ, which isn't calculated. Correlations that make electrons heavier are left out."], "values": {"plasma_frequency_eV": 3.91, "rms_fermi_velocity_1e5_m_per_s": 3.38, "resistivity_times_mean_free_path_1e-16_ohm_m2": 12.5, "lowest_plasma_frequency_eV": 3.15, "highest_plasma_frequency_eV": 4.24, "resistivity_times_mean_free_path_along_best_axis_1e-16_ohm_m2": 11.2, "resistivity_times_mean_free_path_along_worst_axis_1e-16_ohm_m2": 16.4}, "structure": {"cell": {"a": 2.979, "c": 9.978}, "sites": [["Zr", "1a", 0, 0, 0], ["V", "2g", 0, 0, 0.3434], ["Ru", "1d", 0.5, 0.5, 0.5], ["Ru", "2h", 0.5, 0.5, 0.2085]], "relaxed_in": "r²SCAN", "starting_structure": "a calculated one from the Alexandria database"}, "ground_state": {"method": "r²SCAN", "program": "dft", "energy_above_hull_meV_per_atom": 64, "magnetic_order": "none"}, "notes_on_the_results": {"notes": ["The plasma frequency is 4.24 eV in the ab plane and 3.15 along c, with a root mean square of 3.91. On their own k-mesh, these sums have 0.76 states per eV and atom at the Fermi level.", "The resistivity times λ is 11.2 × 10⁻¹⁶ Ω m² in the ab plane and 16.4 along c, with a harmonic mean of 12.5."]}, "run_times": {"this_property": ["r²SCAN single point with band energies, 5 runs (6 atoms, 484 k-points): from 9 s (bands at 90 k-points) to 24 s (bands at 320 k-points) on 4 vCPUs (AMD EPYC), summing to 77 s.", "r²SCAN single point with band energies, 2 runs (6 atoms, 484 k-points): 8 s (bands at 540 k-points) and 10 s (bands at 1,360 k-points) on 16 vCPUs (AMD EPYC).", "BoltzTraP2, band interpolation and Boltzmann transport, 4 runs (6 atoms, 9 bands): from 6 s (90 irreducible k-points) to 19 s (1,360 irreducible k-points) on 4 vCPUs (AMD EPYC), summing to 39 s.", "Together these used 13 vCPU-minutes."]}}